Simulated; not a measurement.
{"formula": "VSe2", "space_group": "P-3m1", "property": "dilute substitutional solute", "of": {"solute": "Pd"}, "method": {"name": "r²SCAN+rVV10 supercell, relaxed in a fixed cell and corrected for its strain", "program": "dft", "known_error": "In pure non-magnetic metals, plain r²SCAN missed 22 measured heats of solution by 0.13 eV on average and up to 0.5, 32 changes of volume by 0.6 Å³ and up to 3.8, with transition metals' the worst, and 18 bindings with a vacancy by 0.07 eV and up to 0.2, and all three heats at saturation were 0.3 to 0.7 eV too high; no compound was checked; no magnet was checked in this functional."}, "notes": ["One atom of Pd took the place of one of V or Se in a ferromagnetic supercell of 54 atoms that repeats every 10.2 Å, and the atoms were relaxed in the fixed cell. Each of two unlike sites was calculated.", "The remaining notes are on the crystal's structure and ground state.", "Without a U, r²SCAN+rVV10 can turn an insulating sulfide or selenide with moments into a metal, as r²SCAN did GaV₄S₈ in our tests, though most such metals had no gap in HSE06 either.", "r²SCAN+rVV10 can give a metal moments that are too large, or that the real one lacks, and can choose the wrong order."], "caution": "The crystal's structure or ground state is in some doubt; see the notes after the results.", "structure": {"cell": {"a": 3.407, "c": 6.127}, "sites": [["V", "1a", 0, 0, 0], ["Se", "2d", "1/3", "2/3", 0.2498]], "relaxed_in": "r²SCAN+rVV10", "starting_structure": "a calculated one from the Materials Project"}, "values": {"replaces": "V", "heat_of_solution_from_its_element_eV": -0.72, "chemical_potential_of_the_replaced_atom_for_that_heat_from_its_element_eV": -2.55, "heat_of_solution_at_saturation_eV": 0.23, "change_of_volume_Å3_per_solute_atom": 5.0}, "ground_state": {"method": "r²SCAN+rVV10", "program": "dft", "energy_above_hull_meV_per_atom": 11, "magnetic_order": "ferromagnetic", "kind_of_order_is_decided_in_this_method": false}, "notes_on_the_results": {"notes": ["Its heat of solution on V is −0.72 eV, counted from fcc Pd (space group Fm-3m, ferromagnetic in r²SCAN+rVV10, unlike the real metal; the moments lower that metal by about 10 meV per Pd atom), so dissolving it gives off heat. That is for the growth of the host that favours the solute most, with a chemical potential, counted from the element at 0 K, of −2.55 eV for V, in equilibrium with solid V₅Se₈ from the Materials Project and solid V₂Se₉ from the Materials Project. The heat would be 1.62 eV on Se, in the growth that favours each. At saturation the heat on V is 0.23 eV, with chemical potentials, counted from the elements at 0 K, of −0.95 eV for Pd and −2.55 eV for V, in equilibrium with solid V₅Se₈ from the Materials Project, solid V₂Se₉ from the Materials Project and solid PdSe₂ (structure by analogy). That heat depends on how stable solid PdSe₂ really is, for which only a predicted structure was used. The higher the heat at saturation, the less dissolves.", "With the Pd on V, relaxing moves the nearest atoms: 6 Se by under 0.01 Å on average. The Pd ends 0.04 Å off the site, and as nearest neighbours has 6 Se at 2.49 Å. By the cell's stress and the host's bulk modulus, each atom of Pd would swell the crystal by 5.0 Å³, or 25% of a mean atom's volume. The Pd has next to no moment. It changes the crystal's net moment by −0.84 μB.", "On Se the Pd would change the volume by +6.2 Å³, and has 3 V at 2.56 to 2.67 Å and 1 Se at 2.86 Å.", "No site between the atoms was calculated. Each cell was relaxed again after the Pd had been pushed 0.3 Å off its place, so that no symmetry could hold it. That lowered the cell's energy by 0.06 eV for the lone Pd on V and 0.08 eV for the lone Pd on Se, and the results above are for those forms. A lower form may still have been missed. Zero-point motion and the entropy of vibrations are left out.", "The remaining notes are on the crystal's structure and ground state.", "Another structure of this formula, one built by analogy with a form of TaSe₂, in space group R3m, lies 5 meV per atom below the crystal.", "The magnetic order is undecided, since the lowest states are too close to rank with confidence."]}, "run_times": {"this_property": ["Choice of a supercell: 4 s on 16 vCPUs (AMD EPYC).", "r²SCAN+rVV10 single point (3 atoms, 2,592 k-points, spin-polarised): 51 s on 16 vCPUs (AMD EPYC).", "r²SCAN+rVV10 single point, 17 runs (spin-polarised): from 31 s (3 atoms, 2,592 k-points) to 11 min (54 atoms, 144 k-points) on 16 vCPUs (AMD EPYC), summing to 66 min.", "r²SCAN+rVV10 relaxation in a fixed cell, 8 runs (54 atoms, 18 k-points, spin-polarised): from 58 s (5 steps) to 6.9 min (7 steps) on 16 vCPUs (AMD EPYC), summing to 27 min.", "Together these used 25 vCPU-hours.", "Its runs, timed or not, include those on the perfect crystal, but not any shared ones behind its elements' energies and its competing phases."]}}